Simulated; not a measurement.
{"formula": "LuPaO4", "space_group": "P4/mmm", "property": "refractive index and optical absorption", "method": {"name": "r²SCAN by independent particles, moved to HSE06's gap, without excitons, local fields, phonons or spin–orbit coupling", "program": "dft", "known_error": "In our tests on 54 crystals with direct gaps over 1.2 eV, it missed the refractive index measured below the gap by 3% on average, while Abbe numbers were about a quarter too high, and absorption near the edge was often only half the measured."}, "notes": ["If p, d or f levels of Pa form a band edge, spin–orbit coupling mixes them, which can brighten a weak or forbidden transition, though not one that parity forbids, and can shrink the spread between polarisations. r²SCAN misplaces the f levels of Pa, so the transitions from or to them are unreliable.", "r²SCAN puts lutetium's filled 4f level too high, so it may form the valence top here or mix into it, where a real crystal's doesn't.", "The onsets share the error of HSE06's gap. In our three tests on gaps that end in an empty f level, HSE06 without spin–orbit coupling lay 0 to 1.1 eV above the measured optical gap.", "The remaining notes are on the crystal's structure and ground state.", "Few compounds of Pa have been made, so a missing competing phase is likelier than usual.", "Where empty 5f levels set the gap, that in r²SCAN can be far narrower than a hybrid functional's, and we haven't tested it against measurement.", "With spin–orbit coupling a gap in r²SCAN is usually too narrow, so it needn't be nearer the real one than the gap without."], "structure": {"cell": {"a": 3.768, "c": 5.298}, "sites": [["Lu", "1a", 0, 0, 0], ["Pa", "1d", 0.5, 0.5, 0.5], ["O", "4i", 0, 0.5, 0.2556]], "relaxed_in": "r²SCAN", "starting_structure": "a calculated one from the Materials Project"}, "values": {"refractive_index_at_long_wavelengths": 2.15, "electronic_permittivity": 4.64, "refractive_index_at_589_nm": 2.2, "refractive_index_at_589_nm_by_polarisation": {"across c": 2.22, "along c": 2.17}, "birefringence_at_long_wavelengths": 0.039, "birefringence_at_589_nm": 0.045, "abbe_number": 34, "onset_of_direct_absorption_at_1_per_μm_eV": 4.77, "onset_above_band_gap_eV": 0.82, "onset_of_direct_absorption_at_10_per_μm_eV": 5.23, "direct_absorption_at_589_nm_per_μm": 0, "efficiency_of_an_ideal_solar_cell_0.5_μm_thick_by_direct_absorption_percent": 0.0}, "ground_state": {"method": "r²SCAN", "program": "dft", "energy_above_hull_meV_per_atom": 0, "magnetic_order": "none"}, "notes_on_the_results": {"notes": ["Every transition is moved up by 1.43 eV, which makes the least direct gap 4.20 eV, as in HSE06. The band gap in HSE06 is 3.95 eV, and without phonons nothing is absorbed between the two.", "The transition across r²SCAN's least direct gap, at A, is forbidden or nearly so: its Kane energy 2|p|²/m is under 0.01 eV. The first transition at that point whose mean Kane energy is 1 eV or more lies 2.31 eV higher.", "Direct absorption that is under 1 per μm, but can still matter in a thick piece, begins at the least direct gap of 4.20 eV.", "Some polarisation reaches 1 per μm at 4.73 eV, and at 4.87 eV all of them do, a spread of 0.14 eV. By axis, it is first reached at 4.73 eV across c and 4.87 eV along c.", "Up to 11 eV, the mean ε₂, smoothed by 0.1 eV, has a peak of 7.1 at 6.0 eV.", "Spin–orbit coupling, which is left out, narrows the band gap by 0.05 eV, but hardly changes the least direct one."]}, "run_times": {"this_property": ["HSE06 single point with band energies (6 atoms, 108 k-points, bands at 4 k-points): 66 s on 16 vCPUs (Intel Xeon).", "r²SCAN single point with independent-particle optics (6 atoms, 216 k-points, 66 bands, k·p interpolation between the k-points): 24 s on 4 vCPUs (AMD EPYC).", "r²SCAN single point with independent-particle optics (6 atoms, 216 k-points, 1 k-point for the optics, 27 empty bands): 7 s on 4 vCPUs (AMD EPYC).", "Together these used 20 vCPU-minutes."]}}